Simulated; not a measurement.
{"formula": "AgCuZrSe3", "space_group": "Cmcm", "property": "Bader charges", "method": {"name": "r²SCAN, with Bader's analysis of the density", "program": "our DFT code", "known_error": "In our tests on over 100 crystals, our DFT code's and VASP's mean charges of an element differed by 0.01 e in the median, and by about 0.3 e at most, in perchlorates, where our DFT code's match a calculation with all the electrons."}, "notes": ["A Bader charge is not an oxidation state: in a salt it's usually smaller, and in an alloy it also counts how the atoms share the space.", "Our own script averages the atoms' charges, and gives any maximum of the density on a bond between two like atoms of a non-metal or metalloid to those atoms.", "The remaining notes are on the crystal's structure and ground state.", "r²SCAN puts Cu's and Ag's filled d levels too high, so such a compound's gap is typically 0.6 to 1.1 eV too narrow, and can close."], "structure": {"cell": {"a": 3.8, "b": 12.958, "c": 10.187}, "sites": [["Ag", "4c", 0, 0.2264, 0.25], ["Cu", "4c", 0, 0.532, 0.25], ["Zr", "4a", 0, 0, 0], ["Se", "4c", 0, 0.911, 0.25], ["Se", "8f", 0, 0.36, 0.5585]], "relaxed_in": "r²SCAN", "starting_structure": "a calculated one from the Open Quantum Materials Database"}, "values": {"mean_charges_e": {"Ag": 0.48, "Cu": 0.3, "Zr": 2.0, "Se": -0.93}, "mean_basin_volumes_Å3": {"Ag": 19.7, "Cu": 12.9, "Zr": 13.4, "Se": 26.5}}, "ground_state": {"method": "r²SCAN", "program": "our DFT code", "energy_above_hull_meV_per_atom": 47, "magnetic_order": "none"}, "run_times": {"this_property": ["Our DFT code, r²SCAN single point with Bader charges (12 atoms, 160 k-points): 38 s on 4 vCPUs (AMD EPYC)."]}}